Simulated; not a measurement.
{"formula": "YAg4Ga2", "space_group": "Cmmm", "property": "orbital make-up of the electronic states", "method": {"name": "r²SCAN, with Löwdin's projections of the states", "program": "our DFT code", "known_error": "In our tests on 61 crystals, our DFT code and VASP agreed within 0.05 eV on a centre and 1 point on a share nine times in ten, but another choice of orbitals often changes a share by 10 to 60% of itself, and typically moves a centre by 0.1 eV, or by 0.3 for an early metal's d and 0.7 for a metal's p."}, "notes": ["Our DFT code projects the states on free atoms' orbitals, made orthogonal by Löwdin's method, and our own script averages over energy, so counts and shares are approximate.", "A shell's centre is the mean energy of the middle 80% of its filled states, over all its element's atoms, and its marks are the means around their 10% and 90% points. Its count includes its share of the bonds, so a formally empty shell has one too.", "Energies are from the Fermi level, and states are counted down to −12 eV, or −17 for Y 4d, Ga 4s and Ga 4p. A shell may have gaps between its marks, so its centre is a mean and needn't be a level. Weight in a distant band can pull a mark far out, and the centre too.", "Densities of states are of both spins, and are converged to about 5%, except beside narrow peaks and in dips. Those at the Fermi level are averaged over about 0.1 eV, so beside a steep edge they take in its tail.", "The rest of the states lies in shells that aren't named, such as most elements' outer s, or in no orbital, as between the atoms. Most metals' empty p shells aren't projected on, so their neighbours' counts and shares take in part of that weight.", "The d shell of Y is wide enough to take in part of the neighbours' states, so its weight in the filled states and at the Fermi level can be too high."], "values": {"filled_shells": {"Y 4d": {"electrons_per_atom": 2.0, "centre_eV": -2.05, "lower_mark_eV": -6.6, "upper_mark_eV": -0.2}, "Ag 4d": {"electrons_per_atom": 9.8, "centre_eV": -5.0, "lower_mark_eV": -6.1, "upper_mark_eV": -3.8}, "Ga 4s": {"electrons_per_atom": 1.2, "centre_eV": -7.03, "lower_mark_eV": -8.9, "upper_mark_eV": -2.1}, "Ga 4p": {"electrons_per_atom": 2.6, "centre_eV": -2.84, "lower_mark_eV": -6.5, "upper_mark_eV": -0.4}}, "states_at_the_fermi_level_per_eV_per_atom": 0.47, "mean_states_per_eV_per_atom_in_ranges_from_the_fermi_level": {"−1.5 to 0 eV": 0.42, "−0.3 to 0 eV": 0.51, "0 to 0.3 eV": 0.39, "0 to 1.5 eV": 0.33}, "shares_at_the_fermi_level_percent": {"Ga 4p": 37, "Y 4d": 30, "Ag 4d": 8, "Ga 4s": 4, "the rest": 21}, "states_at_the_fermi_level_per_eV_per_atom_of_its_element": {"Y 4d": 0.97, "Ag 4d": 0.069, "Ga 4s": 0.063, "Ga 4p": 0.61}}, "structure": {"cell": {"a": 4.18, "b": 14.866, "c": 4.262}, "sites": [["Y", "2a", 0, 0, 0], ["Ag", "4i", 0, 0.3186, 0], ["Ag", "4j", 0, 0.1835, 0.5], ["Ga", "4j", 0, 0.4196, 0.5]], "relaxed_in": "r²SCAN", "starting_structure": "a calculated one from the Alexandria database"}, "ground_state": {"method": "r²SCAN", "program": "our DFT code", "energy_above_hull_meV_per_atom": 65, "magnetic_order": "none"}, "notes_on_the_results": {"notes": ["Within 1.5 eV of the Fermi level the density of states, per eV and atom and averaged over about 0.1 eV, is highest (0.53) at −0.20 eV. Within 1.5 eV of the Fermi level it is lowest (0.29) at +0.90 eV."]}, "run_times": {"this_property": ["Our DFT code, r²SCAN single point with density of states (7 atoms, 648 k-points, 16×16×16 k-mesh for the density of states): 27 s on 16 vCPUs (AMD EPYC)."]}}